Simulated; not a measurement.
{"formula": "TiPd2", "space_group": "I4/mmm", "property": "lattice thermal conductivity", "of": {"temperature_K": 300}, "method": {"name": "harmonic phonons by finite displacements in r²SCAN", "program": "Our DFT code for the forces and phonopy 4.13 for the interpolation, with our own scripts for the force constants and sums", "known_error": "In our tests of r²SCAN, 11 of 136 crystals with a measured structure had an imaginary mode, and in 7 crystals whose lowest mode was at 20i to 73i cm⁻¹, VASP's lay within 9 cm⁻¹ of it."}, "notes": ["The electrons are smeared by 0.15 eV, which weakens any anomaly that comes from the Fermi surface.", "In a metal an imaginary mode can depend on the functional: in our test on a compound without moments, one of about 70i cm⁻¹ in r²SCAN was a real 75 in PBEsol.", "The k-points can move a metal's low modes far: in our tests a denser mesh raised one by half in one metal, and made a large imaginary one real in another.", "Wavevectors q are in the reciprocal axes of the conventional cell."], "structure": {"cell": {"a": 3.244, "c": 8.681}, "sites": [["Ti", "2a", 0, 0, 0], ["Pd", "4e", 0, 0, 0.3429]], "relaxed_in": "r²SCAN", "starting_structure": "a calculated one from the Materials Project"}, "values": {"conductivity_W_per_m_K": null}, "ground_state": {"method": "r²SCAN", "program": "our DFT code", "energy_above_hull_meV_per_atom": 0, "magnetic_order": "none"}, "notes_on_the_results": {"notes": ["No conductivity was calculated, since the Boltzmann equation needs every phonon to be real.", "There are imaginary modes at 1 of the 10 wavevectors that were calculated. The lowest calculated mode is 12i cm⁻¹ at q = (1/2, 1/2, 0). It has 94% of its kinetic energy on Pd, and moves the atoms mostly perpendicular to c. Pd moves furthest. So the crystal, as calculated, would probably distort at 0 K, unless zero-point motion prevents it. Heat can make such a structure stable, which harmonic phonons can't show."]}, "run_times": {"this_property": ["Our DFT code, r²SCAN single point (3 atoms, 3,200 k-points): 10 s on 4 vCPUs (AMD EPYC).", "Our DFT code, r²SCAN single point, 28 runs: from 10 s (3 atoms, 3,200 k-points) to 1.8 min (12 atoms, 800 k-points) on 16 vCPUs, summing to 24 min.", "phonopy, phonon spectrum and thermal properties from given force constants (3 atoms): 2 s on 4 vCPUs (AMD EPYC).", "phonopy, phonon density of states from given force constants (3 atoms): 2 s on 4 vCPUs (AMD EPYC).", "Together these used 6.4 vCPU-hours."]}}